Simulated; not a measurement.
{"formula": "MgZrN2", "space_group": "I4_1/amd", "property": "vacancy", "of": {"defect": "N vacancy", "charge": 0}, "method": {"name": "r²SCAN supercell, relaxed in a fixed cell", "program": "dft", "known_error": "In 25 pure metals the vacancy's energy was 0.3 eV from the measured one on average and up to 1.1 eV off, and five vacancies other than O's in compounds with a gap were 0.2 to 1.1 eV too low; no alloy or metallic compound was checked, and of magnetic compounds only two oxides, whose O vacancies were 0.3 and 0.9 eV too high."}, "notes": ["It is in a supercell of 80 atoms that repeats every 10.0 Å.", "In the compound the chemical potential of N is at most its element's, and wherever it is lower, the vacancy costs less by as much.", "This functional tends to spread electrons that may really be localised, with a distortion and a deep level, and no starting structure was made to localise a single one.", "Only the neutral defect was calculated, though in a crystal with a gap a charged one may cost less."], "caution": "Some of these results are doubtful; see the notes after them.", "structure": {"origin_choice": 2, "cell": {"a": 4.457, "c": 9.209}, "sites": [["Mg", "4a", 0, 0.75, 0.125], ["Zr", "4b", 0, 0.25, 0.375], ["N", "8e", 0, 0.25, 0.1347]], "relaxed_in": "r²SCAN", "starting_structure": "a calculated one from the Materials Project"}, "values": {"formation_energy_with_its_atom_put_in_its_element_eV": 3.27, "the_same_with_no_atom_moved_eV": 3.81, "element_as": "N₂ molecules", "change_of_net_moment_muB": null}, "ground_state": {"method": "r²SCAN", "program": "dft", "energy_above_hull_meV_per_atom": 0, "magnetic_order": "none"}, "notes_on_the_results": {"notes": ["Relaxing moves the nearest atoms: 3 Zr by 0.10 Å outwards; 3 Mg by 0.06 Å outwards on average.", "It has no moment in this cell, where both spins share an odd number of electrons equally, though a lone vacancy would have at least one unpaired. The crystal's gap in r²SCAN is 1.01 eV, and the vacancy leaves 3.0 electrons in the conduction band or near it. Electrons or holes crowd the band of so small a cell, and an estimate of that, 0.55 eV, has been taken off the energy. Even so, the vacancy's energy can lie 0.5 eV from a lone one's.", "A learned potential (PET-OMat) gave DFT its first guess, and found no other low minimum by pushing the atoms around this vacancy.", "The remaining notes are on the crystal's structure and ground state.", "At its size, the gap in r²SCAN is typically 20 to 40% too narrow, by our tests, and can be under half the real one."]}, "run_times": {"this_property": ["The learned potential PET-OMat, relaxations of a supercell with a vacancy (79 atoms, 1 defect position): 26 s on 16 vCPUs (Intel Xeon).", "r²SCAN relaxation in a fixed cell, 2 runs (8 k-points): 28 s (80 atoms, 4 steps) and 34 s (79 atoms, 5 steps) on 16 vCPUs (AMD EPYC).", "r²SCAN single point, 4 runs (79 atoms): from 17 s (8 k-points) to 67 s (8 k-points, spin-polarised) on 16 vCPUs (AMD EPYC), summing to 3.0 min.", "r²SCAN single point, 2 runs (8 atoms): 4 s (80 k-points) and 14 s (180 k-points) on 4 vCPUs (Intel Xeon).", "Together these used 72 vCPU-minutes.", "Its runs, timed or not, include those on the perfect crystal, but not any shared ones behind its element's energy."]}}